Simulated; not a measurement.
{"formula": "CaNi2RuO6", "space_group": "R3", "property": "refractive index and optical absorption", "method": {"name": "r²SCAN+U by independent particles, moved to HSE06's gap, without excitons, local fields, phonons or spin–orbit coupling", "program": "dft", "known_error": "We have no test on magnets, and in our tests on 54 other crystals with direct gaps over 1.2 eV, it missed the refractive index measured below the gap by 3% on average."}, "notes": ["The onsets share the error of HSE06's gap. In our tests on 44 magnetic insulators of 3d metals, HSE06 missed the measured gap, mostly an edge of absorption, by 0.7 eV on average, and was usually too wide.", "The remaining notes are on the crystal's structure and ground state.", "r²SCAN+U can choose the wrong magnetic order, or give one to a crystal that really has none."], "caution": "Some of these results are doubtful; see the notes after them.", "values": {"refractive_index_at_long_wavelengths": 2.75, "electronic_permittivity": 7.59, "refractive_index_at_589_nm": 2.02, "refractive_index_at_589_nm_by_polarisation": {"across c": 2.17, "along c": 1.69}, "birefringence_at_long_wavelengths": 0.303, "birefringence_at_589_nm": 1.4, "abbe_number": null, "onset_of_direct_absorption_at_1_per_μm_eV": 1.88, "onset_above_band_gap_eV": 0.06, "onset_of_direct_absorption_at_10_per_μm_eV": 1.91, "direct_absorption_at_589_nm_per_μm": 31, "efficiency_of_an_ideal_solar_cell_0.5_μm_thick_by_direct_absorption_percent": 24.5}, "structure": {"cell": {"a": 5.164, "c": 14.145}, "sites": [["Ca", "3a", 0, 0, 0], ["Ni", "3a", 0, 0, 0.2073], ["Ni", "3a", 0, 0, 0.7217], ["Ru", "3a", 0, 0, 0.5218], ["O", "9b", 0.0046, 0.3258, 0.124], ["O", "9b", 0.0808, 0.7261, 0.2784]], "relaxed_in": "r²SCAN+U (U = 2.4 eV on Ni)", "starting_structure": "a calculated one from the Alexandria database"}, "ground_state": {"method": "r²SCAN+U", "program": "dft", "energy_above_hull_meV_per_atom": 77, "magnetic_order": "antiferromagnetic", "kind_of_order_is_decided_in_this_method": false}, "notes_on_the_results": {"notes": ["Every transition is moved up by 1.29 eV, which makes the least direct gap 1.88 eV, as in HSE06. The band gap in HSE06 is 1.82 eV, and without phonons nothing is absorbed between the two.", "The transition across r²SCAN+U's least direct gap is weak: its Kane energy 2|p|²/m is 0.02 eV, as a mean over polarisations (0.01 across c and 0.04 along c). No transition at that point up to 3.0 eV higher has a mean Kane energy of 1 eV. But absorption is strong just above that gap, so the transition across the least direct gap doesn't describe the edge.", "Up to 9 eV, the mean ε₂, smoothed by 0.1 eV, has peaks of 7.8 at 2.0 eV, 9.1 at 2.9 eV, 6.8 at 3.8 eV and 5.9 at 7.6 eV.", "Light of 589 nm lies above the direct gap, so the index there is the real part of a complex one, which we haven't tested and which can change fast with the wavelength. The mean index doesn't rise from 656 nm to 486, where it is 4.14 and 3.06, so it has no Abbe number.", "Sunlight (AM1.5G) offers 19.1 mA/cm² above the band gap of 1.82 eV, of which a film 500 nm thick on a mirror, with no reflection at its front, absorbs 17.5 by direct transitions. With only the radiative loss of a perfect absorber with that gap, a film's efficiency would be 24.5%. That is as uncertain as the absorption near the edge.", "The shift exceeds the gap that it corrects, so the strength of the absorption near the edge is uncertain. Where that absorption is strong, the index is uncertain too, even at long wavelengths. In a magnet one shift for all transitions is crude, and those within an ion's own shell, which colour many such crystals, are missing. Its magnetic order, with its orbitals, has less symmetry than the given structure, and so adds to any difference between polarisations. Domains, or warmth, would average that part out.", "The order of its spins splits polarisations that the given structure makes alike, so the spread of the onsets is unsure, and the birefringence may owe something to that order.", "HSE06 can hold up moments and open a false gap in a compound of a 4d or 5d metal that is really a metal, as many ruthenates and molybdates are.", "The remaining notes are on the crystal's structure and ground state.", "The magnetic order is in doubt, since the runs that ranked the orders may have filled the orbitals differently.", "In its magnetic order, a distortion strains the crystal by up to 1.7% and shifts atoms by up to 0.08 Å, which is averaged out in the structure that is given.", "The crystal has moments on Ru, which has no U, and in our tests on such compounds the gap in r²SCAN+U was typically a third of HSE06's.", "The ground state leaves out spin–orbit coupling, which is strong on Ru, and can change or remove the moments, and with them the order and any gap."]}, "run_times": {"this_property": ["HSE06 single point with band energies (20 atoms, 32 k-points, bands at 5 k-points, spin-polarised): 2.0 min on 16 vCPUs (AMD EPYC).", "r²SCAN+U single point with independent-particle optics (20 atoms, 400 k-points, 190 bands, k·p interpolation between the k-points, spin-polarised): 5.3 min on 16 vCPUs (AMD EPYC).", "r²SCAN+U single point with independent-particle optics (20 atoms, 400 k-points, 1 k-point for the optics, 65 empty bands, spin-polarised): 6.5 min on 16 vCPUs (AMD EPYC).", "Together these used 3.7 vCPU-hours."]}}